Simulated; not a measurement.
{"formula": "Cs4Mg3Cl10", "space_group": "I4/mmm", "property": "orbital make-up of the electronic states", "method": {"name": "r²SCAN+rVV10, with Löwdin's projections of the states", "program": "our DFT code", "known_error": "In our tests on 61 crystals, our DFT code and VASP agreed within 0.05 eV on a centre and 1 point on a share nine times in ten, but another choice of orbitals often changes a share by 10 to 60% of itself, and typically moves a centre by 0.1 eV, or by 0.3 for an early metal's d and 0.7 for a metal's p."}, "notes": ["Our DFT code projects the states on free atoms' orbitals, made orthogonal by Löwdin's method, and our own script averages over energy, so counts and shares are approximate.", "A shell's centre is the mean energy of the middle 80% of its filled states, over all its element's atoms, and its marks are the means around their 10% and 90% points. Its count includes its share of the bonds, so a formally empty shell has one too.", "Energies are from the valence-band top, and states are counted down to −17 eV. A shell may have gaps between its marks, so its centre is a mean and needn't be a level. Weight in a distant band can pull a mark far out, and the centre too.", "The shares of the highest filled and the lowest empty state are means over any states that are degenerate with them. Those within 0.3 eV can differ, since a flatter band nearby can outweigh that state.", "The empty d shell of Cs isn't projected on, so the other atoms' shares take in part of that weight.", "These states are calculated without spin–orbit coupling, which would split Cs 5p.", "The remaining notes are on the crystal's structure and ground state.", "The gap of a halide in r²SCAN+rVV10 is typically 25 to 35% too narrow, by our tests."], "caution": "Some of these results are doubtful; see the notes after them.", "structure": {"cell": {"a": 5.047, "c": 36.934}, "sites": [["Cs", "4e", 0, 0, 0.2982], ["Cs", "4e", 0, 0, 0.4323], ["Mg", "2a", 0, 0, 0], ["Mg", "4e", 0, 0, 0.1373], ["Cl", "4c", 0, 0.5, 0], ["Cl", "4e", 0, 0, 0.0683], ["Cl", "4e", 0, 0, 0.2044], ["Cl", "8g", 0, 0.5, 0.1359]], "relaxed_in": "r²SCAN+rVV10", "starting_structure": "a calculated one from the Alexandria database"}, "values": {"filled_shells": {"Cs 5p": {"electrons_per_atom": 6.0, "centre_eV": -5.79, "lower_mark_eV": -6.1, "upper_mark_eV": -5.1}, "Cl 3p": {"electrons_per_atom": 5.8, "centre_eV": -1.22, "lower_mark_eV": -2.9, "upper_mark_eV": -0.3}}, "shares_within_0.3_eV_of_the_valence_band_top_percent": {"Cl 3p": 99, "the rest": 1}, "shares_within_0.3_eV_of_the_conduction_band_bottom_percent": {"Cl 3p": 4, "the rest": 96}, "shares_of_the_highest_filled_state_percent": {"Cl 3p": 100}, "shares_of_the_lowest_empty_state_percent": {"Cl 3p": 2, "the rest": 98}}, "ground_state": {"method": "r²SCAN+rVV10", "program": "our DFT code", "energy_above_hull_meV_per_atom": 7, "magnetic_order": "none"}, "notes_on_the_results": {"notes": ["The highest energy at which Cs 5p holds most of the states is −5.47 eV, and the next band begins 1.15 eV above that.", "The rest of the states lies in shells that aren't named, such as most elements' outer s, or in no orbital, as between the atoms. At the conduction-band bottom it is so large that the named shells are a poor description. Most metals' empty p shells aren't projected on, so their neighbours' counts and shares take in part of that weight."]}, "run_times": {"this_property": ["Our DFT code, r²SCAN+rVV10 single point with density of states (17 atoms, 5×5×5 k-mesh, 11×11×11 k-mesh for the density of states): 32 s on 16 vCPUs (AMD EPYC)."]}}